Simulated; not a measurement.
{"formula": "YCoAl2", "space_group": "Cmcm", "property": "phonon-limited electrical resistivity", "method": {"name": "Harmonic phonons and their coupling to the electrons by linear response in r²SCAN, without spin–orbit coupling, and then the Boltzmann equation, whose result our own script scales to the converged plasma energy", "program": "dft", "known_error": "In our tests it gave 0.35 to 1.6 times the measured resistivities of 37 compounds, and typically 0.85 times."}, "notes": ["The mesh of phonons stands for a supercell 12 Å wide. The electrons' smearing of 0.4 eV, with which the phonons were calculated, can hide a weak charge-density wave. For the sums over the Fermi surface, the phonons and their coupling were interpolated onto a much denser mesh.", "The resistivity that is given without an axis is the inverse of the conductivity's mean over directions, the mean free path is a mean too, and the plasma energy a root mean square.", "Spin fluctuations are left out, and if they are strong here they would add to the resistivity.", "In our tests on 20 superconductors, λ in r²SCAN was typically 1.5 times the value inferred from experiment.", "The remaining notes are on the crystal's structure and ground state.", "r²SCAN puts the magnetic metals Cr, Fe and Co too low in energy beside many of their compounds, so one that has been made can seem unstable, most of all where that element is among its competing phases."], "caution": "Some of these results are doubtful; see the notes after them.", "structure": {"cell": {"a": 4.004, "b": 10.134, "c": 6.959}, "sites": [["Y", "4c", 0, 0.0581, 0.25], ["Co", "4c", 0, 0.7843, 0.25], ["Al", "8f", 0, 0.3352, 0.0568]], "relaxed_in": "r²SCAN", "starting_structure": "a calculated one from the Materials Project"}, "values": {"resistivity_300K_microohm_cm": 36, "resistivity_by_axis_300K_microohm_cm": {"a": 26, "b": 65, "c": 34}, "resistivity_rise_300K_percent_per_K": 0.38, "resistivity_77K_microohm_cm": 4.9, "resistivity_of_8nm_wire_along_best_of_three_axes_300K_microohm_cm": 34, "current_weighted_mean_free_path_300K_nm": 4.0, "drude_lifetime_300K_fs": 10, "electronic_thermal_conductivity_by_wiedemann_franz_300K_W_per_m_K": 20, "plasma_energy_eV": 3.7, "plasma_energy_by_axis_eV": {"a": 4.3, "b": 2.9, "c": 3.8}, "root_mean_square_fermi_speed_1e6_m_per_s": 0.35, "states_of_both_spins_at_fermi_level_per_eV_per_atom": 0.75, "electron_phonon_coupling_lambda": 0.44, "transport_electron_phonon_coupling": 0.45, "phonon_energy_below_which_half_of_the_transport_coupling_lies_meV": 19, "phonon_energy_below_which_half_of_the_resistivity_at_77K_lies_meV": 16}, "ground_state": {"method": "r²SCAN", "program": "dft", "energy_above_hull_meV_per_atom": 15, "magnetic_order": "none"}, "notes_on_the_results": {"notes": ["In μΩ cm, the resistivity is 1207 times the transport coupling, λ_tr, over the square of the plasma energy in eV, times 0.94 for how fully 300 K excites the phonons, and times 0.97 for the rest: the current favours the states that scatter least, and the bands change within kT of the Fermi level. The rise with temperature and the value at 77 K are by Ziman's formula, which at 77 K lay 10 to 80% above the full Boltzmann equation in our tests.", "The wire is a square one along a, the best of three directions at right angles, whose walls scatter every electron diffusely. Wires in other directions may differ: in our two tests on cubic metals, they gave up to 7% more in NiAl, and about twice as much in ReO₃.", "The mean free path isn't scaled to the converged plasma energy, and its convergence with the mesh for the Fermi surface wasn't checked. With an eighth of the points on the mesh for the Fermi surface, the resistivity comes out within 1%, and the wire's differs by under 1%. The full mesh's density of states is within 3% of the converged one. The phonons' own mesh wasn't refined. At q = (0, 0, 0.5), q = (0, 1, 0.5) and q = (0.5, 0.5, 0) in the reciprocal axes of the cell that is given, where a distortion would double the primitive cell, the phonons are merely interpolated, so an instability there could be missed."]}, "run_times": {"this_property": ["r²SCAN single point (8 atoms, 72 k-points): 5 s on 4 vCPUs (Intel Xeon Platinum 8488C).", "r²SCAN single point (8 atoms, 600 k-points): 5 s on 16 vCPUs (AMD EPYC).", "r²SCAN relaxation (8 atoms, 300 k-points, 4 steps): 33 s on 4 vCPUs (AMD EPYC 7R43).", "r²SCAN DFPT electron–phonon coupling with its ground state, Boltzmann resistivity and Eliashberg equations (8 atoms, 324 k-points, 12-point q-mesh, 6,144-point fine k- and q-mesh): 51 min on 60 vCPUs (Intel Xeon).", "Together these used 51 vCPU-hours."]}}